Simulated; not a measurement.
{"formula": "BeSe", "space_group": "P6_3mc", "property": "point defect", "of": {"defect": "interstitial Be"}, "method": {"name": "r²SCAN supercell at one k-point, searched from several starting structures in PBEsol, corrected for its size, and set against HSE06's band edges", "program": "VASP 6.6.1, with our DFT code for the band edges and the permittivity, and pydefect 0.10.1 for the correction"}, "notes": ["Charges from +2 to −4 were calculated, in a supercell of 56 atoms whose images lie 9.6 Å apart. There, at one mean-value k-point, away from Γ, VASP relaxed 19 defect structures with PBEsol, and then, with r²SCAN, the best at each charge that the defect held. A relaxation stops, often at its first step in the second functional, once it is predicted to gain under 4 meV more in the first or 8 meV in the second, and that gain is counted. One that runs out of steps may have up to 50 meV left. The size correction (after Kumagai and Oba) uses a static permittivity of 7.3 to 7.7 by axis.", "The remaining notes are on the crystal's structure and ground state.", "The gap in r²SCAN is typically 20 to 30% too narrow, by our tests."], "caution": "Some of these results are doubtful; see the notes after them.", "structure": {"cell": {"a": 3.64, "c": 6.004}, "sites": [["Be", "2b", "1/3", "2/3", 0], ["Se", "2b", "1/3", "2/3", 0.3738]], "relaxed_in": "r²SCAN", "starting_structure": "a calculated one from the Alexandria database"}, "values": {"host_band_gap_eV": 4.12, "stable_charges": [2, 1, 0, -1, -2], "transition_levels": [{"charges": "+2/+1", "above_valence_band_eV": 1.62, "below_conduction_band_eV": 2.5}, {"charges": "+1/0", "above_valence_band_eV": 2.42, "below_conduction_band_eV": 1.7}, {"charges": "0/-1", "above_valence_band_eV": 3.51, "below_conduction_band_eV": 0.61}, {"charges": "-1/-2", "above_valence_band_eV": 3.53, "below_conduction_band_eV": 0.59}], "formation_energy_with_fermi_level_at_valence_band_top_eV": {"+2": 0.36, "+1": 1.98, "0": 4.4, "-1": 7.91, "-2": 11.44, "-3": 15.64, "-4": 20.28}, "formation_energy_with_fermi_level_in_mid_gap_eV": 4.04, "growth_for_these_energies": {"favours_the_defect": "most", "chemical_potentials_from_elements_at_0_K_eV": {"Be": 0.0}, "in_equilibrium_with": ["elemental Be"]}, "opposite_growth": {"chemical_potentials_from_elements_at_0_K_eV": {"Be": -1.86}, "in_equilibrium_with": ["elemental Se"], "adds_to_formation_energy_eV": 1.86}, "unpaired_electrons": {"+2": 0, "+1": 1, "0": 0, "-1": 1, "-2": 0}, "capture_of_a_carrier": {"charge_before": 0, "captures": "hole", "zero_phonon_line_eV": 2.42, "relaxation_energy_eV": 1.82, "mean_phonon_energy_meV": 36, "huang_rhys_factor": 50.5, "classical_barrier_to_nonradiative_capture_eV": 0.05, "emission_peak_if_radiative_eV": null, "emission_width_at_300_K_eV": null}}, "ground_state": {"method": "r²SCAN", "program": "our DFT code", "energy_above_hull_meV_per_atom": 7, "magnetic_order": "none"}, "notes_on_the_results": {"notes": ["Aligned by the mean electrostatic potential, HSE06's valence-band top lies 0.32 eV below r²SCAN's, and its conduction-band bottom 0.09 eV above r²SCAN's, whose gap is 3.71 eV with the supercell's settings. Unless it is said below, a deep level stays put while those edges move, so its depth changes by that edge's shift.", "At a charge of +2, it has 6 Se at 2.34 to 2.79 Å and 3 Be at 2.44 to 2.47 Å. At a charge of +1, with one unpaired electron and 51% of the atoms' spin on one Be, it has 3 Se at 2.25 Å and 6 Be at 2.54 to 2.67 Å. At a charge of 0, it has 6 Be at 2.12 to 2.57 Å and 3 Se at 2.17 to 2.21 Å, and 2 Be atoms have moved 0.7 to 0.8 Å towards it. At a charge of −1, with one unpaired electron and 31% of the atoms' spin on one Be, it has 5 Be at 2.13 to 2.35 Å and 3 Se at 2.24 to 2.32 Å, and 2 Be atoms have moved 0.8 to 0.9 Å towards it. At a charge of −2, it has 5 Be at 2.05 to 2.29 Å and 2 Se at 2.10 to 2.30 Å, and 3 Be atoms have moved 0.9 to 1.0 Å towards it.", "At a charge of −4 it or the atoms near it can rearrange, but the best such structure that was found misses being stable by 0.59 eV where it comes nearest: it has 6 Be at 1.97 to 2.30 Å and 1 Se at 2.07 Å, and 3 Be atoms have moved 1.1 to 1.2 Å towards it.", "At a charge of 0 the defect can capture a hole from the valence-band top, which frees 2.42 eV. The atoms then move, by 3.8 amu^½ Å in mass-weighted distance, and give 1.82 eV to phonons, so the emission peaks at 0.61 eV. Of that relaxation, 0.16 eV is the correction for the cell's size, mostly for the ions' polarisation beyond it. The motion and its forces are only those within the cell. By the forces that set off that motion, the phonons' mean energy is 36 meV, and so the Huang–Rhys factor is 50. That makes the band 0.60 eV wide at half its height in the cold, and 0.78 eV at 300 K. The two states' parabolas cross 0.05 eV up, which is the classical barrier to capture without light. Any error in HSE06's gap passes into these energies. Stiff modes rule the phonons' mean energy, so the Huang–Rhys factor is a lower bound. By these energies so much of what the capture frees goes to phonons that it would hardly give light, so its peak and width are only for information. In our tests in GaN, this method's emission peaks were 0.15 to 0.9 eV too low.", "At a charge of −1 or −2 the defect has more electrons than its kind usually holds. The extra electrons may be trapped on the host's atoms beside it, and no run shows whether they would be lower if trapped far away.", "The size correction reaches 3.2 eV, so the energy at a charge of −3 and −4 is less sure. The charge −1 is stable by only 0.01 eV, which is within this method's error, so it may not be stable at all. Each charge's spin was chosen at a k-point that splits degenerate levels, and in PBEsol unless another came close there, so a higher one may be the true one. Only the nearest neighbours are listed, so longer bonds may be left out. HSE06 often makes so wide a gap too narrow, by a few tenths of an eV or, in the widest, by over 2 eV, so levels may lie further from one edge or both than is given, and one just inside the true gap may be missed. The edges' error also passes into the formation energies of charged states, and of those with a shallow or localised carrier.", "The remaining notes are on the crystal's structure and ground state.", "The crystal lies 7 meV per atom above another structure of this formula, one from the Materials Project in space group F-43m."], "on_the_method": {"known_error": "This sort of defect wasn't checked systematically, but donors' levels deeper than 0.1 eV were 0.4 eV from measured ones on average, and anion vacancies' 0.6 eV; formation energies were 0.5 eV off for Schottky and Frenkel pairs, nearly all in halides, and a like calculation of neutral oxygen vacancies was 0.8 eV off."}}, "run_times": {"this_property": ["Our DFT code, r²SCAN single point (4 atoms, 196 k-points): 4 s on 4 vCPUs (Intel Xeon).", "Our DFT code, HSE06 single point with band energies (4 atoms, 75 k-points, bands at 4 k-points): 7 s on 16 vCPUs (AMD EPYC).", "Our DFT code, r²SCAN single point with band energies (4 atoms, 320 k-points, bands at 4 k-points): 4 s on 4 vCPUs (Intel Xeon).", "Our DFT code, r²SCAN DFPT Γ-point phonons, permittivity and Born charges with their ground state (4 atoms, 196 k-points, further k-points of its own for the field's response): 19 s on 4 vCPUs (AMD EPYC).", "pydefect, finite-size charge corrections, 24 runs: 2 to 3 s each on 4 vCPUs, summing to 49 s.", "Its runs, timed or not, include those on the perfect crystal, and any on an element, but not those behind its hull of competing phases."]}}